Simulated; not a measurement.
{"formula": "Mg6Rh2Au", "space_group": "P-3m1", "property": "Mössbauer parameters", "of": {"nucleus": "197Au"}, "method": {"name": "r²SCAN", "program": "dft", "known_error": "Those of linear gold(I) were 11 to 38% too small, and those of square-planar gold(III) up to 1.9 mm/s off, most of all where the measured one is near zero."}, "notes": ["Spin–orbit coupling is left out, which can move the gradients at and beside Au. In our tests it moved some heavy elements' by next to nothing, and Bi's in Bi₂Se₃ by over half.", "The line was fitted to shifts from −1.47 to +2.45 mm/s, so one outside that range may be further off."], "structure": {"cell": {"a": 4.562, "c": 8.534}, "sites": [["Mg", "2c", 0, 0, 0.3063], ["Mg", "2d", "1/3", "2/3", 0.0971], ["Mg", "2d", "1/3", "2/3", 0.4395], ["Rh", "2d", "1/3", "2/3", 0.7601], ["Au", "1a", 0, 0, 0]], "relaxed_in": "r²SCAN", "starting_structure": "a calculated one from the Alexandria database"}, "values": {"sites": {"Au": {"isomer_shift_mm_per_s": null, "quadrupole_splitting_mm_per_s": 0.23, "Vzz_1e21_V_per_m2": 2.18, "asymmetry": 0, "Vzz_axis": "along c (towards a neighbouring Mg)"}}}, "ground_state": {"method": "r²SCAN", "program": "dft", "energy_above_hull_meV_per_atom": 65, "magnetic_order": "none"}, "notes_on_the_results": {"notes": ["The parameters are for atoms at rest. Velocities are for the γ ray of 77.3 keV. The splitting has the sign of eQVzz, for the ground level's tabulated quadrupole moment Q of +547 mb (Stone, IAEA, INDC(NDS)-0833, 2021).", "At Au the isomer shift comes out as +4.15 mm/s.", "By Löwdin's projections in the DFT code, Au's d orbitals hold 9.82 electrons, and dxy + dx²−y² − (dxz + dyz)/2 − dz² is 0.00, with z along the axis of Vzz. These counts move charge from anions to cations, so they compare only between sites with like neighbours, and to about 0.03 electron. A positive imbalance makes Vzz more positive, but uneven p orbitals, which aren't counted, often outweigh it.", "The isomer shift is against a source in Pt, from the density at the nucleus by a straight line that is fitted to the measured shifts of 12 sites. It misses those by nearly a fifth of their range, so the shift isn't given as a value."]}, "run_times": {"this_property": ["r²SCAN single point with electric field gradients (9 atoms, 3,087 k-points): 2.1 min on 4 vCPUs (Intel Xeon).", "r²SCAN single point with electric field gradients on a coarser k-mesh as a check (9 atoms, 1,536 k-points): 54 s on 4 vCPUs (Intel Xeon).", "r²SCAN single point (9 atoms, 726 k-points): 41 s on 4 vCPUs (Intel Xeon).", "Together these used 15 vCPU-minutes."]}}